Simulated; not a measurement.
{"formula": "Li7Cu2N3", "space_group": "R-3m", "property": "electric field gradients and quadrupole couplings", "method": {"name": "r²SCAN", "program": "dft", "known_error": "In our tests on 74 crystals, 83 quadrupole couplings of various elements lay typically 10% from the measured ones, and within 25% four times in five, though small ones can be far off."}, "notes": ["The gradients are for atoms at rest. Vzz is the tensor's principal value of largest size. A coupling is the size of eQVzz/h, for the isotope's tabulated quadrupole moment Q (Stone, IAEA, INDC(NDS)-0833, 2021). A site's number counts its element's sites in the structure's order."], "caution": "The crystal's structure or ground state is in some doubt; see the notes after the results.", "structure": {"cell": {"a": 6.331, "c": 11.074}, "sites": [["Li", "3a", 0, 0, 0], ["Li", "18g", 0.334, 0, 0.5], ["Cu", "6c", 0, 0, 0.3335], ["N", "3b", 0, 0, 0.5], ["N", "6c", 0, 0, 0.1676]], "relaxed_in": "r²SCAN", "starting_structure": "a calculated one from the Materials Project"}, "values": {"sites": {"Li1": {"Vzz_1e21_V_per_m2": -0.64, "asymmetry": 0.0, "isotope": "7Li", "quadrupole_coupling_size_MHz": 0.62, "highest_NQR_line_MHz": 0.31}, "Li2": {"Vzz_1e21_V_per_m2": 0.23, "asymmetry": 0.19, "isotope": "7Li", "quadrupole_coupling_size_MHz": 0.225, "highest_NQR_line_MHz": 0.113}, "Cu": {"Vzz_1e21_V_per_m2": -10.9, "asymmetry": 0.0, "Vzz_axis": "along c (towards a neighbouring N)", "isotope": "63Cu", "quadrupole_coupling_size_MHz": 58.2, "highest_NQR_line_MHz": 29.1}, "N1": {"Vzz_1e21_V_per_m2": 2.62, "asymmetry": 0.0, "isotope": "14N", "quadrupole_coupling_size_MHz": 1.29, "highest_NQR_line_MHz": 0.97}, "N2": {"Vzz_1e21_V_per_m2": 1.93, "asymmetry": 0.0, "isotope": "14N", "quadrupole_coupling_size_MHz": 0.954, "highest_NQR_line_MHz": 0.716}}}, "ground_state": {"method": "r²SCAN", "program": "dft", "energy_above_hull_meV_per_atom": 11, "magnetic_order": "none"}, "notes_on_the_results": {"notes": ["By Löwdin's projections, Cu's d orbitals hold 9.63 electrons, and dxy + dx²−y² − (dxz + dyz)/2 − dz² is +0.31, with z along the axis of Vzz. These counts move charge from anions to cations, so they compare only between sites with like neighbours, and to about 0.03 electron. A positive imbalance makes Vzz more positive, but uneven p orbitals, which aren't counted, often outweigh it.", "The remaining notes are on the crystal's structure and ground state.", "In r²SCAN, a gap as narrow as this crystal's is often half the real one, or less."]}, "run_times": {"this_property": ["r²SCAN single point with electric field gradients (12 atoms, 7×7×7 k-mesh): 10 s on 4 vCPUs (Intel Xeon).", "r²SCAN single point (12 atoms, 7×7×7 k-mesh): 6 s on 4 vCPUs (AMD EPYC).", "Together these used 64 vCPU-seconds."]}}